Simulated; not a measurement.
{"formula": "Na5Tm4Si4O16F", "space_group": "I-4", "property": "relaxed structure and formation energy", "method": {"name": "r²SCAN", "program": "our DFT code", "known_error": "On compounds of trivalent lanthanides with 4f in the core in our tests, it missed measured volumes by 1.5% and five formation enthalpies by 0.1 eV per atom on average. Its competing phases and elements may have used one too. Put on one zero, their energies agreed within 0.13 meV per atom in nine of ten, but about one magnetic run in fifty ended in another state."}, "notes": ["A learned potential took the relaxation's first steps, and DFT finished it. No distortion of lower symmetry was looked for, except any that an order of spins or orbitals brings, so the crystal may be unstable against one.", "The hull is built from a list of measured and predicted phases of these elements, in the same method. Most of those were relaxed by a learned potential and then loosely by DFT, which in a few left the potential's cell as it was.", "A label such as Na1 counts that element's sites, in the structure's order.", "Our list of phases has no other structure of this formula, so none was compared.", "Tm is calculated as trivalent, with its 4f electrons held in the core, so their moment and levels are left out. Its PAW file is pslibrary's, regenerated with an added f projector that was set by agreement with VASP.", "Holding 4f in the core leaves false steps in formation energy from one lanthanide to the next. In our tests against measurement, and relative to La₂O₃, the sesquioxides in plain r²SCAN are bound too weakly by 0.4 eV for each Pr, 0.25 for Nd and 0.1 for Sm, and too strongly by up to 0.1 for Tb to Er and 0.2 for Tm. Gd's and Lu's, with 4f in the valence, are 0.15 and 0.2 too weak on that scale. The steps are smaller in alloys. The energy above the hull mostly cancels these steps. A frozen 4f shell overstates the lanthanides' contraction. In our r²SCAN tests against measured cells, insulators' volumes were typically 2% too large with Pr or Nd and 1 to 2% too small with Dy to Tm, against 0.5% too large with Y, La or Lu. Tm's empty 4f level may really lie below the conduction band, and narrow the gap.", "The gap in r²SCAN is usually too narrow, unless a real 4f level lies inside it."], "values": {"formation_energy_eV_per_atom": -3.234, "energy_above_hull_meV_per_atom": 7, "band_gap_eV": 5.76, "gap_is_direct": false, "least_direct_gap_eV": 5.81, "density_g_per_cm3": 5.62, "volume_Å3_per_atom": 11.6, "magnetic_order_without_4f_moments": "none", "dimensions_of_bonding": 3, "is_polar": false, "nearest_neighbours_Å": {"Si–O": 1.62, "Tm–O": 2.22, "Na–O": 2.29, "Tm–F": 2.45}, "neighbours": {"Na1": "8 O (4 at 2.52 and 4 at 2.74 Å) and 2 F at 2.68 Å", "Na2": "7 O at 2.29 to 2.81 Å [1 more O at 3.17 Å]", "Tm": "7 O at 2.22 to 2.47 Å and 1 F at 2.45 Å", "Si": "4 O (1 at 1.62 and 3 at 1.63 Å) [SiO₄ tetrahedron, angles 103 to 113°]", "O1 and O2": "1 Si at 1.62 to 1.63 Å, 2 Tm at 2.22 to 2.31 Å and 2 Na at 2.52 to 2.80 Å", "O3": "1 Si at 1.63 Å, 4 Na at 2.29 to 2.81 Å and 1 Tm at 2.37 Å", "O4": "1 Si at 1.63 Å, 1 Na at 2.29 Å and 2 Tm at 2.32 and 2.47 Å", "F": "4 Tm at 2.45 Å and 2 Na at 2.68 Å"}, "shortest_distances_of_other_pairs_Å": {"Tm–Si": 2.91, "Na–Si": 3.04, "Na–Na": 3.15, "Na–Tm": 3.36, "Tm–Tm": 3.47}, "lowest_mixture_of_other_formulas": [{"formula": "NaTmSiO4", "space_group": "Pnma", "share_of_atoms": 0.933, "formation_energy_eV_per_atom": -3.262, "structure_is_by_analogy": true}, {"formula": "NaF", "space_group": "Fm-3m", "share_of_atoms": 0.067, "formation_energy_eV_per_atom": -2.951, "structure_is_from": "the Materials Project"}], "energy_above_that_mixture_meV_per_atom": 7}, "structure": {"cell": {"a": 11.402, "c": 5.354}, "sites": [["Na", "2a", 0, 0, 0], ["Na", "8g", 0.0894, 0.3949, 0.4917], ["Tm", "8g", 0.115, 0.8187, 0.4755], ["Si", "8g", 0.1045, 0.2468, 0.9883], ["O", "8g", 0.0329, 0.205, 0.7405], ["O", "8g", 0.0489, 0.1851, 0.2347], ["O", "8g", 0.1112, 0.3886, 0.0151], ["O", "8g", 0.204, 0.7617, 0.0724], ["F", "2b", 0, 0, 0.5]], "relaxed_in": "r²SCAN", "before_relaxation": {"source": "a calculated one from the Materials Project", "space_group": "I-4", "cell": {"a": 11.55, "c": 5.402}, "sites": [["Na", "2a", 0, 0, 0], ["Na", "8g", 0.0893, 0.3951, 0.4942], ["Tm", "8g", 0.1151, 0.8182, 0.4767], ["Si", "8g", 0.104, 0.2463, 0.9891], ["O", "8g", 0.0332, 0.2037, 0.7407], ["O", "8g", 0.0488, 0.1864, 0.2373], ["O", "8g", 0.1105, 0.3882, 0.0122], ["O", "8g", 0.2036, 0.7622, 0.0685], ["F", "2b", 0, 0, 0.5]]}}, "notes_on_the_results": {"notes": ["Through its 8 O and 2 F, Na1 shares faces with 8 Tm, edges with 4 Si, and corners with 10 Na. Through its 7 O, Na2 shares faces with 2 Tm, edges with 5 Na, 1 Tm and 2 Si, and corners with 4 Na, 2 Tm and 3 Si. Through its 7 O and 1 F, Tm shares faces with 4 Na and 2 Tm, edges with 1 Na and 2 Si, and corners with 2 Na, 3 Tm and 3 Si. Through its 4 O, Si shares edges with 3 Na and 2 Tm, and corners with 3 Na and 3 Tm.", "The formation energy is relative to bcc Na, hcp Tm (taken without spin, though weak 5d moments would lower that metal by about 25 meV per atom in r²SCAN with 4f frozen), diamond Si, O₂ molecules and F₂ molecules.", "The relaxed crystal is itself among the listed phases, one from the Materials Project, and the Materials Project or the COD lists a sample in its space group.", "No moments survive from a start with parallel spins.", "The band gap is indirect, from a point near k = (0, 0, 0.17) to Γ. At their nearest, the two edges' k-points lie 0.20 Å⁻¹ apart. The least direct gap lies at Γ. Here k is in the reciprocal axes of the conventional cell."]}, "run_times": {"relaxation_and_ground_state": ["The learned potential PET-OMat, first guess at the structure, which DFT may not use (30 atoms): 8 s on 4 vCPUs (AMD EPYC).", "Our DFT code, r²SCAN single point (30 atoms, 24 k-points, spin-polarised): 26 s on 4 vCPUs (AMD EPYC).", "Our DFT code, r²SCAN single point (30 atoms, 160 k-points): 21 s on 16 vCPUs (AMD EPYC).", "Our DFT code, r²SCAN relaxation (30 atoms, 24 k-points, 5 steps): 20 s on 16 vCPUs (AMD EPYC).", "Our DFT code, r²SCAN single point with band energies (30 atoms, 24 k-points, bands at 37 k-points): 17 s on 16 vCPUs (AMD EPYC).", "Our DFT code, r²SCAN single point with band energies (30 atoms, 24 k-points, bands at 9 k-points): 23 s on 4 vCPUs (AMD EPYC).", "Together these used 19 vCPU-minutes."]}}